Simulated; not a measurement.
{"formula": "Sr2YbMoO6", "space_group": "P2_1/c", "property": "electric field gradients and quadrupole couplings", "method": {"name": "r²SCAN+U (U = 2.7 eV on Mo)", "program": "dft", "known_error": "In our tests on 74 crystals, none a known magnet or with a U, 83 quadrupole couplings lay typically 10% from the measured ones, but small ones can be far off, and in four salts with nearly degenerate d orbitals Fe's Mössbauer splittings were mostly 1.6 to 3 times too large."}, "notes": ["The gradients are for atoms at rest. Vzz is the tensor's principal value of largest size. A coupling is the size of eQVzz/h, for the isotope's tabulated quadrupole moment Q (Stone, IAEA, INDC(NDS)-0833, 2021). A site's number counts its element's sites in the structure's order.", "Spin–orbit coupling is left out, which can move the gradients at and beside Yb. In our tests it moved some heavy elements' by next to nothing, and Bi's in Bi₂Se₃ by over half.", "The gradients are those of the magnetic state, whose order, uneven filling of the orbitals or slight distortion can give a site a gradient or an asymmetry that the structure's symmetry forbids. Where it makes a site's atoms differ, the largest is given. An NQR line leaves out the hyperfine field of that order, which would split it.", "The remaining notes are on the crystal's structure and ground state.", "r²SCAN binds trivalent Yb too weakly, by about 0.6 eV for each Yb atom beyond its usual error, and divalent YbCl₂ by 0.4, in our tests against measurement. It also puts Yb's filled 4f levels too high, which narrows the gap of a compound of divalent Yb or closes it.", "Beside the open 4f shell of trivalent Ce, Eu or Yb, the gap in r²SCAN+U usually opens at the 4f levels, and was 4 to 8 times too narrow in our tests on five oxides.", "r²SCAN+U can choose the wrong magnetic order, or give one to a crystal that really has none."], "caution": "Some of these results are doubtful; see the notes after them.", "values": {"sites": {"Sr": {"Vzz_1e21_V_per_m2": -4.81, "asymmetry": 0.32, "isotope": "87Sr", "quadrupole_coupling_size_MHz": 35.5, "highest_NQR_line_MHz": 5.86}, "Yb": {"Vzz_1e21_V_per_m2": null}, "Mo": {"Vzz_1e21_V_per_m2": 8.21, "asymmetry": 0.32, "isotope": "95Mo", "quadrupole_coupling_size_MHz": 4.37, "highest_NQR_line_MHz": 1.28}, "O1": {"Vzz_1e21_V_per_m2": 1.92, "asymmetry": 0.69, "Vzz_axis": "towards a neighbouring Mo", "isotope": "17O", "quadrupole_coupling_size_MHz": 1.19, "highest_NQR_line_MHz": 0.332}, "O2": {"Vzz_1e21_V_per_m2": -0.77, "asymmetry": 0.31, "Vzz_axis": "at 88° to its shortest bond (to Mo)", "isotope": "17O", "quadrupole_coupling_size_MHz": 0.475, "highest_NQR_line_MHz": 0.14}, "O3": {"Vzz_1e21_V_per_m2": -2.16, "asymmetry": 0.63, "Vzz_axis": "at 89° to its shortest bond (to Mo)", "isotope": "17O", "quadrupole_coupling_size_MHz": 1.34, "highest_NQR_line_MHz": 0.376}}}, "structure": {"cell": {"a": 5.761, "b": 5.788, "c": 9.974, "beta": 124.74}, "sites": [["Sr", "4e", 0.2569, 0.0343, 0.752], ["Yb", "2a", 0, 0, 0], ["Mo", "2d", 0.5, 0, 0.5], ["O", "4e", 0.1894, 0.0174, 0.2632], ["O", "4e", 0.2681, 0.694, 0.0354], ["O", "4e", 0.3421, 0.2229, 0.0401]], "relaxed_in": "r²SCAN+U (U = 2.7 eV on Mo)", "starting_structure": "a calculated one from the Open Quantum Materials Database"}, "ground_state": {"method": "r²SCAN+U", "program": "dft", "energy_above_hull_meV_per_atom": 0, "magnetic_order": "ferrimagnetic"}, "notes_on_the_results": {"notes": ["In 10²¹ V/m², Vzz comes out as +6.89 (asymmetry 0.88) at Yb. That isn't given as a value, since the f shell may be partly filled, and this calculation can't be relied on for which of its orbitals are filled.", "By Löwdin's projections, O1's p orbital along the axis of Vzz holds 1.62 electrons, and the two across it 1.67 each on average; O2's p orbital along the axis of Vzz holds 1.66 electrons, and the two across it 1.64 each on average; O3's p orbital along the axis of Vzz holds 1.69 electrons, and the two across it 1.64 each on average. These counts move charge from anions to cations, so they compare only between sites with like neighbours, and to about 0.03 electron. In our tests an imbalance of under 0.2 electron followed the gradient poorly.", "Where the asymmetry is near 1, Vzz's sign and axis say little.", "The remaining notes are on the crystal's structure and ground state.", "The electrons with a U may settle in several states, and this is the lowest that a search found in this cell.", "A further run with spin–orbit coupling ended with markedly other moments than the ground state's, which may or may not be the coupling's doing."]}, "run_times": {"this_property": ["r²SCAN+U single point with electric field gradients (20 atoms, 192 k-points, spin-polarised): 9.6 min on 16 vCPUs (AMD EPYC).", "r²SCAN+U single point (20 atoms, 192 k-points, spin-polarised): 2.4 min on 16 vCPUs (AMD EPYC).", "Together these used 3.2 vCPU-hours."]}}